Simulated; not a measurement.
{"formula": "HfSnF6", "space_group": "Fm-3m", "property": "electric field gradients and quadrupole couplings", "method": {"name": "r²SCAN", "program": "dft", "known_error": "In our tests on 74 crystals, 83 quadrupole couplings of various elements lay typically 10% from the measured ones, and within 25% four times in five, though small ones can be far off."}, "notes": ["The gradients are for atoms at rest. Vzz is the tensor's principal value of largest size.", "Spin–orbit coupling is left out, which can move the gradients at and beside Hf and Sn. In our tests it moved some heavy elements' by next to nothing, and Bi's in Bi₂Se₃ by over half.", "The remaining notes are on the crystal's structure and ground state.", "The gap of a halide in r²SCAN is typically 25 to 35% too narrow, by our tests.", "With spin–orbit coupling a gap in r²SCAN is usually too narrow, so it needn't be nearer the real one than the gap without."], "caution": "The crystal's structure or ground state is in some doubt; see the notes after the results.", "values": {"sites": {"Hf": {"Vzz_1e21_V_per_m2": 0.0}, "Sn": {"Vzz_1e21_V_per_m2": 0.0}, "F": {"Vzz_1e21_V_per_m2": 5.98, "asymmetry": 0.0, "Vzz_axis": "along ⟨100⟩ (towards a neighbouring Hf)"}}}, "structure": {"cell": {"a": 8.804}, "sites": [["Hf", "4a", 0, 0, 0], ["Sn", "4b", 0.5, 0.5, 0.5], ["F", "24e", 0.2277, 0, 0]], "relaxed_in": "r²SCAN", "starting_structure": "a calculated one, made by putting other elements into a structure from the Materials Project or the Crystallography Open Database and relaxing it with the learned potential PET-OMat"}, "ground_state": {"method": "r²SCAN", "program": "dft", "energy_above_hull_meV_per_atom": 75, "magnetic_order": "none"}, "notes_on_the_results": {"notes": ["Among the atoms of F, Vzz lies along 3 different directions.", "By Löwdin's projections, F's p orbital along the axis of Vzz holds 1.80 electrons, and the two across it 1.90 each on average. These counts move charge from anions to cations, so they compare only between sites with like neighbours, and to about 0.03 electron. In our tests an imbalance of under 0.2 electron followed the gradient poorly.", "The remaining notes are on the crystal's structure and ground state.", "The crystal lies 75 meV per atom above another structure of this formula, one built by analogy with a form of ZrSnF₆, in space group P2/c."]}, "run_times": {"this_property": ["r²SCAN single point with electric field gradients (8 atoms, 6×6×6 k-mesh): 8 s on 4 vCPUs (AMD EPYC).", "r²SCAN single point (8 atoms, 6×6×6 k-mesh): 4 s on 4 vCPUs (AMD EPYC).", "Together these used 48 vCPU-seconds."]}}